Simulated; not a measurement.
{"formula": "Sr3AgAl4", "space_group": "Pmmn", "property": "Bader charges", "method": {"name": "r²SCAN, with Bader's analysis of the density", "program": "our DFT code", "known_error": "In our tests on over 100 crystals, our DFT code's and VASP's mean charges of an element differed by 0.01 e in the median, and by about 0.3 e at most, in perchlorates, where our DFT code's match a calculation with all the electrons."}, "notes": ["Sites are numbered by element in the order of the structure's list, and are given only where an element's atoms differ by 0.05 e or more.", "A Bader charge is not an oxidation state: in a salt it's usually smaller, and in an alloy it also counts how the atoms share the space.", "Our own script averages the atoms' charges, and gives any maximum of the density on a bond between two like atoms of a non-metal or metalloid to those atoms.", "Electrons between the atoms, as in an electride, count as an atom's unless the density has a maximum there."], "structure": {"origin_choice": 2, "cell": {"a": 5.932, "b": 12.258, "c": 6.327}, "sites": [["Sr", "2a", 0.25, 0.25, 0.0348], ["Sr", "4e", 0.25, 0.5066, 0.6908], ["Ag", "2b", 0.25, 0.75, 0.8174], ["Al", "4e", 0.25, 0.6363, 0.1885], ["Al", "4f", 0.0038, 0.25, 0.5357]], "relaxed_in": "r²SCAN", "starting_structure": "a calculated one from the Alexandria database"}, "values": {"mean_charges_e": {"Sr": 1.32, "Ag": -1.63, "Al": -0.58}, "charges_of_unlike_sites_e": {"Al1": -0.71, "Al2": -0.45}, "mean_basin_volumes_Å3": {"Sr": 22.8, "Ag": 32.4, "Al": 32.3}}, "ground_state": {"method": "r²SCAN", "program": "our DFT code", "energy_above_hull_meV_per_atom": 44, "magnetic_order": "none"}, "run_times": {"this_property": ["Our DFT code, r²SCAN single point with Bader charges (16 atoms, 196 k-points): 12 s on 16 vCPUs (AMD EPYC)."]}}